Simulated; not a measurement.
{"material": "AlN with Zn on 16.7% of the cation sites and Zr on 16.7% of the cation sites, as a (0001) film at +2% biaxial strain", "wanted": "its permittivity, stiffness and piezoelectric constants", "series": ["AlN with 8 X on cation sites and 8 Zr on cation sites, in a cell of 48 formula units, as a film at +2% strain: the element X changes", "AlN with 8 Zn on cation sites and 8 X on cation sites, in a cell of 48 formula units, as a film at +2% strain: the element X changes", "AlN with n Zn on cation sites and n Zr on cation sites, in a cell of 48 formula units, as a film at +2% strain: the number n changes", "AlN with 8 Zn on cation sites and 8 Zr on cation sites, in a cell of 48 formula units, as a film: the strain changes"], "method": "Plane-wave PAW DFT in our DFT code, at 0 K, in a neutral periodic cell of 48 formula units, Al32Zn8Zr8N48, with a smooth cutoff centred at 570 eV (510 in HSE06). Structures were searched with the learned potential PET-MAD, and relaxed on the forces of r²SCAN+rVV10. The cations are in one fixed quasi-random arrangement. The film is a bulk cell with no surfaces, whose plane is held at this strain from the same composition's stress-free wurtzite phase (positive is tensile). Its height is free. Values in r²SCAN, PBEsol and LDA are each relaxed again in that functional, on its own lattice. Gaps are between the last filled and the first empty level on four k-points that include Γ, after a search for lower electronic states, and HSE06's are on the r²SCAN+rVV10 structures. Optical permittivities and Born charges are by perturbation theory, on k-points that our DFT code refines. The ions' harmonic response, the stiffness and the Berry phases are by finite differences on the k-point (¼, ¼, ¼).", "definitions": "Permittivities are relative and at fixed strain, stiffnesses are at fixed field, and piezoelectric constants are the proper ones. All are those of one domain, with no part from moving walls, hopping defects or a change of phase. Axis 3 is c, from a cation to the anion that it bonds along c, and the tensors are averaged about it. d33f = e33/C33 and e31f = e31 − e33·C13/C33 are a clamped film's, kt² = e33²/(e33² + ε₀·ε33·C33), and the sound speed is the longitudinal one at open circuit. Stiffnesses are the slopes of the stress in the strained state, and C13 is that of σ3. The effective polar frequency is that at which one vibration with all the Born charges' strength would give the ions' part of the permittivity. The shifts are means along axis 3, for a field or a strain along it, and linearity is tested only there. Coordinations are Hoppe's effective ones.", "known_errors": ["Mean errors of r²SCAN+rVV10 against measurements at room temperature, with marks that were set beforehand: undoped wurtzites' stiffness, 5% on 15 values (mark 10%); undoped wurtzites' piezoelectric constants, 17% on 6 values (mark 20%); undoped wurtzites' static permittivity, 8% on 5 values (mark 15%); AlScN's stiffness, 5% on 14 values (mark 10%) and 8% on 6 changes with doping (mark 50%); AlScN's piezoelectric constants e, 10% on 11 values (mark 20%) and 22% on 2 changes with doping (mark 50%); AlScN's piezoelectric constants d, 13% on 7 values (mark 30%); d33 in wurtzite alloys other than AlScN, 57% on 4 values (mark 30%), which misses; their gain in d33, 37% on 6 changes with doping (mark 50%); AlN alloys' coupling, 36% on 7 values (mark 30%) and 65% on 2 changes with doping (mark 50%), which misses; AlN alloys' sound speed, 6% on 5 values (mark 7%) and 20% on 3 changes with doping (mark 50%); AlN alloys' static permittivity, 19% on 8 values (mark 20%); wurtzites' optical permittivity, 12% on 11 values (mark 10%) and 37% on 5 changes with doping (mark 50%), which misses.", "For AlN and its alloys alone, the sizes were off by these amounts: static permittivity −35 to +15% (9 values); constants e −13 to +24% (14 values); constants d −22 to +28% (9 values); coupling −4 to +94% (7 values); stiffness −16 to +14% (19 values); optical permittivity −6 to −3% (3 values).", "Most alloys' measured values are films' or resonators', and laboratories differ by up to about half, so that error may not all be the method's. Strained films, GaN's piezoelectric constants and hosts other than AlN, GaN and ZnO weren't checked against measurements.", "Against denser k-meshes, in three alloys, the semilocal permittivities, stiffnesses and e33 moved by 0.2% at most, and the shears' e by under 2%.", "In 8 polar cells VASP, along our DFT code's patterns of shifts, differed on average by 12.6% in the ions' part of ε33, 1.2% in e33 and 0.3% in C33.", "In 12 nitride alloys, the standard deviation between two or three quasi-random arrangements was 0 to 8% in e33, 1 to 12% in d33f and 0 to 5% in ε33."], "phases": {"wurtzite": {"static_permittivity_33": {"r²SCAN+rVV10": 15.0, "r²SCAN": 15.05, "PBEsol": 16.35, "LDA": 15.93}, "static_permittivity_11": {"r²SCAN+rVV10": 10.42, "r²SCAN": 10.48, "PBEsol": 11.02, "LDA": 10.76}, "optical_permittivity_33": {"r²SCAN+rVV10": 5.46, "r²SCAN": 5.43, "PBEsol": 6.04, "LDA": 5.94}, "optical_permittivity_11": {"r²SCAN+rVV10": 5.27, "r²SCAN": 5.24, "PBEsol": 5.78, "LDA": 5.71}, "e33_C_per_m2": {"r²SCAN+rVV10": 2.65, "r²SCAN": 2.57, "PBEsol": 2.85, "LDA": 2.93}, "e31_C_per_m2": {"r²SCAN+rVV10": -0.55, "r²SCAN": -0.5, "PBEsol": -0.59, "LDA": -0.64}, "e15_C_per_m2": {"r²SCAN+rVV10": -0.18, "r²SCAN": -0.16, "PBEsol": -0.2, "LDA": -0.22}, "d33f_pm_per_V": {"r²SCAN+rVV10": 11.85, "r²SCAN": 11.49, "PBEsol": 14.16, "LDA": 13.72}, "e31f_C_per_m2": {"r²SCAN+rVV10": -1.94, "r²SCAN": -1.82, "PBEsol": -2.24, "LDA": -2.34}, "thickness_coupling_kt2_percent": {"r²SCAN+rVV10": 19.1, "r²SCAN": 18.2, "PBEsol": 21.8, "LDA": 22.2}, "C33_GPa": {"r²SCAN+rVV10": 224, "r²SCAN": 224, "PBEsol": 201, "LDA": 213}, "C11_GPa": {"r²SCAN+rVV10": 294, "r²SCAN": 292, "PBEsol": 278, "LDA": 293}, "C12_GPa": {"r²SCAN+rVV10": 126, "r²SCAN": 122, "PBEsol": 124, "LDA": 133}, "C13_GPa": {"r²SCAN+rVV10": 118, "r²SCAN": 115, "PBEsol": 117, "LDA": 124}, "C44_GPa": {"r²SCAN+rVV10": 103, "r²SCAN": 103, "PBEsol": 95, "LDA": 99}, "sound_speed_along_c_km_per_s": {"r²SCAN+rVV10": 8.16, "r²SCAN": 8.13, "PBEsol": 7.86, "LDA": 8.02}, "gap_eV": {"r²SCAN+rVV10": 2.11, "r²SCAN": 2.14, "PBEsol": 1.77, "LDA": 1.7, "HSE06": 2.93}, "lattice_constants_A": {"r²SCAN+rVV10": [3.285, 4.962], "r²SCAN": [3.29, 4.976], "PBEsol": [3.29, 4.948], "LDA": [3.264, 4.902]}, "what_explains_them_in_r²SCAN+rVV10": {"c_over_a": 1.511, "mean_u": 0.3965, "least_and_most_buckling_of_a_column_A": [0.29, 0.62], "volume_per_cation_site_A3": 23.18, "density_g_per_cm3": 4.161, "by_element": {"Al": {"coordination": 3.9, "bond_A": 1.915, "bader_charge_e": 2.49, "born_charge_11_33_e": [2.65, 2.81], "shift_against_N_pm_per_MV_per_cm": 0.3, "shift_against_N_pm_per_percent_of_strain": 1.19}, "Zn": {"coordination": 3.9, "bond_A": 2.056, "bader_charge_e": 1.09, "born_charge_11_33_e": [1.88, 1.99], "shift_against_N_pm_per_MV_per_cm": 0.42, "shift_against_N_pm_per_percent_of_strain": 1.34}, "Zr": {"coordination": 4.0, "bond_A": 2.081, "bader_charge_e": 2.31, "born_charge_11_33_e": [3.89, 4.43], "shift_against_N_pm_per_MV_per_cm": 0.67, "shift_against_N_pm_per_percent_of_strain": 2.61}, "N": {"coordination": 3.8, "bond_A": 1.955, "bader_charge_e": -2.23, "born_charge_11_33_e": [-2.73, -2.94]}}, "mean_stress_in_the_plane_GPa": 6.4, "effective_polar_frequency_11_33_per_cm": [559, 441], "ions'_part_of_the_permittivity_33": {"linear": 9.54, "between fields of ±1 MV/cm": 9.53}, "with_the_ions_clamped": {"e33_C_per_m2": -0.49, "C33_GPa": 379}, "ions'_part_of_e33_C_per_m2": {"linear": 3.14, "between strains of ±0.5%": 3.15}}}}, "changes": {"from": "AlN with Zn on 16.7% of the cation sites and Zr on 16.7% of the cation sites, as a (0001) film at 0% biaxial strain", "the wurtzite phase's static permittivity along c": {"r²SCAN+rVV10": 1.2, "r²SCAN": 1.15, "PBEsol": 1.44, "LDA": 1.4, "methods_agree_on_the_sign": "yes"}, "the wurtzite phase's e33, in C/m²": {"r²SCAN+rVV10": 0.56, "r²SCAN": 0.56, "PBEsol": 0.63, "LDA": 0.6, "methods_agree_on_the_sign": "yes"}, "the wurtzite phase's d33 with its plane clamped, in pm/V": {"r²SCAN+rVV10": 4.0, "r²SCAN": 3.93, "PBEsol": 4.98, "LDA": 4.54, "methods_agree_on_the_sign": "yes"}, "the wurtzite phase's thickness coupling kt², in %": {"r²SCAN+rVV10": 7.3, "r²SCAN": 7.2, "PBEsol": 8.4, "LDA": 8.0, "methods_agree_on_the_sign": "yes"}, "the wurtzite phase's C33, in GPa": {"r²SCAN+rVV10": -42, "r²SCAN": -42, "PBEsol": -41, "LDA": -40, "methods_agree_on_the_sign": "yes"}}, "r²SCAN+rVV10_structure_of_the_wurtzite_phase": {"cell_A": [[9.855, 0.0, 0.0], [0.0, 11.379, 0.0], [0.0, 0.0, 9.924]], "fractional_positions": {"Al": "0.9926 0.0095 0.0010; 0.1642 0.2416 0.0034; 0.0016 0.1613 0.2525; 0.9925 0.0065 0.5037; 0.1609 0.2469 0.5045; 0.9981 0.1696 0.7514; 0.1691 0.4079 0.7489; 0.9990 0.6750 0.2587; 0.1630 0.9307 0.2518; 0.9950 0.4968 0.5161; 0.9860 0.6691 0.7472; 0.1635 0.9367 0.7526; 0.3311 0.1660 0.2551; 0.5045 0.4010 0.2508; 0.5053 0.2440 0.5105; 0.3371 0.4917 0.0054; 0.5054 0.7551 0.9914; 0.5019 0.9283 0.2579; 0.5118 0.7564 0.5081; 0.4994 0.9170 0.7500; 0.8314 0.2384 0.9968; 0.6654 0.1578 0.2551; 0.6689 0.9976 0.5011; 0.8321 0.2438 0.5065; 0.6720 0.1587 0.7463; 0.8251 0.4102 0.7495; 0.6588 0.4991 0.9922; 0.8355 0.9258 0.2559; 0.6712 0.4999 0.5110; 0.8300 0.7553 0.5041; 0.6700 0.6688 0.7563; 0.8329 0.9215 0.7524", "Zn": "0.1642 0.4045 0.2533; 0.3397 0.9989 0.0047; 0.3412 0.0089 0.4998; 0.3289 0.1589 0.7443; 0.5036 0.4148 0.7462; 0.3458 0.6636 0.7554; 0.6675 0.9918 0.0017; 0.8269 0.7644 0.9993", "Zr": "0.9999 0.4958 0.9827; 0.1599 0.7635 0.9733; 0.1695 0.7612 0.5111; 0.4990 0.2441 0.9777; 0.3342 0.6698 0.2247; 0.3353 0.4911 0.4923; 0.8363 0.4089 0.2486; 0.6730 0.6716 0.2365", "N": "0.9976 0.0037 0.1947; 0.1617 0.2370 0.1939; 0.9949 0.1678 0.4441; 0.1478 0.4132 0.4574; 0.9966 0.0075 0.6932; 0.1520 0.2525 0.6925; 0.9976 0.1725 0.9440; 0.1809 0.4077 0.9441; 0.9976 0.5168 0.1929; 0.1531 0.7621 0.1998; 0.9933 0.6615 0.4547; 0.1477 0.9251 0.4417; 0.9958 0.4983 0.7126; 0.1526 0.7596 0.7219; 0.9890 0.6668 0.9359; 0.1533 0.9364 0.9425; 0.3332 0.0012 0.2152; 0.5041 0.2418 0.1977; 0.3332 0.1883 0.4449; 0.5219 0.4080 0.4437; 0.3324 0.9848 0.6968; 0.5128 0.2417 0.7005; 0.3196 0.1670 0.9507; 0.4978 0.4257 0.9528; 0.3449 0.4874 0.2046; 0.5050 0.7687 0.1875; 0.3482 0.6745 0.4415; 0.5153 0.9105 0.4451; 0.3215 0.4963 0.6945; 0.5132 0.7508 0.6965; 0.3400 0.6602 0.9805; 0.4989 0.9071 0.9370; 0.6689 0.9992 0.2099; 0.8329 0.2347 0.1918; 0.6698 0.1646 0.4479; 0.8341 0.4149 0.4578; 0.6688 0.9976 0.6917; 0.8331 0.2492 0.6957; 0.6800 0.1622 0.9355; 0.8173 0.4059 0.9491; 0.6591 0.4899 0.1888; 0.8467 0.7622 0.2102; 0.6702 0.6640 0.4483; 0.8356 0.9178 0.4492; 0.6796 0.5080 0.6986; 0.8303 0.7536 0.6948; 0.6604 0.6614 0.9534; 0.8457 0.9252 0.9382"}}, "run_times": ["one phase's search with PET-MAD, and its r²SCAN+rVV10 relaxations in our DFT code, 2 runs (96 atoms): 192 to 258 s each on 8 vCPUs (AMD EPYC).", "one phase's r²SCAN+rVV10 relaxations in our DFT code as a clamped film, with starts and steps from PET-MAD (96 atoms): 263 s on 8 vCPUs (Intel Xeon).", "r²SCAN+rVV10 relaxations and responses to fields and strains, for 1 phase, in our DFT code (96 atoms): 1,304 s on 16 vCPUs (AMD EPYC).", "the phases relaxed again in r²SCAN, in our DFT code, with steps from PET-MAD (96 atoms): 140 s on 8 vCPUs (Intel Xeon).", "r²SCAN relaxations and responses to fields and strains, for 1 phase, in our DFT code (96 atoms): 774 s on 16 vCPUs (AMD EPYC).", "the phases relaxed again in PBEsol, in our DFT code, with steps from PET-MAD (96 atoms): 282 s on 8 vCPUs (Intel Xeon).", "PBEsol relaxations and responses to fields and strains, for 1 phase, in our DFT code (96 atoms): 467 s on 16 vCPUs (AMD EPYC).", "the phases relaxed again in LDA, in our DFT code, with steps from PET-MAD (96 atoms): 147 s on 8 vCPUs (Intel Xeon).", "LDA relaxations and responses to fields and strains, for 1 phase, in our DFT code (96 atoms): 535 s on 16 vCPUs (AMD EPYC).", "HSE06 single points in our DFT code, with a search for lower electronic states (96 atoms): 12 s on one H100."]}